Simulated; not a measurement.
{"formula": "La3NiAg", "space_group": "C2/m", "property": "plasma frequency and Fermi velocity", "method": {"name": "r²SCAN", "program": "The DFT code and BoltzTraP2 26.3.1", "known_error": "In our tests on 28 metals, its plasma frequencies missed the measured ones by 13% in the median and were mostly too high, most of all in the magnets Fe and FeSn, at 1.7 and 2.6 times the measured."}, "notes": ["BoltzTraP2 interpolated the bands from 1602 irreducible k-points. The sums over the Fermi surface are at 300 K, without spin–orbit coupling. The plasma frequency is Drude's, unscreened. All electrons are taken to have one mean free path λ, which isn't calculated. Correlations that make electrons heavier are left out.", "These are the figures of the magnetic order that is given, and can change much with that order.", "The remaining notes are on the crystal's structure and ground state.", "r²SCAN can give a metal moments that are too large, or that the real one lacks, and can choose the wrong order."], "structure": {"cell": {"a": 16.497, "b": 4.003, "c": 8.704, "beta": 95.84}, "sites": [["La", "4i", 0.0566, 0, 0.3054], ["La", "4i", 0.2427, 0, 0.6964], ["La", "4i", 0.3909, 0, 0.039], ["Ni", "4i", 0.216, 0, 0.0657], ["Ag", "4i", 0.4118, 0, 0.4186]], "relaxed_in": "r²SCAN", "starting_structure": "a calculated one from the Alexandria database"}, "values": {"plasma_frequency_eV": 2.23, "rms_fermi_velocity_1e5_m_per_s": 2.64, "resistivity_times_mean_free_path_1e-16_ohm_m2": 28.2, "lowest_plasma_frequency_eV": 2.0, "highest_plasma_frequency_eV": 2.52, "resistivity_times_mean_free_path_along_best_axis_1e-16_ohm_m2": 22.3, "resistivity_times_mean_free_path_along_worst_axis_1e-16_ohm_m2": 33.9, "spin_polarisation_of_current_percent": -3}, "ground_state": {"method": "r²SCAN", "program": "dft", "energy_above_hull_meV_per_atom": 14, "magnetic_order": "ferromagnetic"}, "notes_on_the_results": {"notes": ["The plasma frequency is 2.52 eV along b, 2.14 at 3° from [101] and 2.00 at 26° from c, with a root mean square of 2.23.", "The resistivity times λ is 22.3 × 10⁻¹⁶ Ω m² along b, 31.1 along [101] and 33.9 at 24° from c, with a harmonic mean of 28.2.", "The mean plasma frequency is 1.55 eV for the majority spin and 1.60 eV for the minority spin, which add in squares. In these sums the two spins have 0.36 and 0.42 states per eV and atom, with root-mean-square velocities of 2.70 and 2.59 × 10⁵ m/s. With one relaxation time, the current's spin polarisation is 3%, in favour of the minority spin."]}, "run_times": {"this_property": ["r²SCAN single point with band energies, 9 runs (10 atoms, 360 k-points, spin-polarised): from 60 s (bands at 80 k-points) to 2.3 min (bands at 534 k-points) on 16 vCPUs, summing to 15 min.", "BoltzTraP2, band interpolation and Boltzmann transport, 4 runs (10 atoms, 16 bands): from 4 s (80 irreducible k-points) to 14 s (1,602 irreducible k-points) on 4 vCPUs (Intel Xeon), summing to 28 s.", "Together these used 4.0 vCPU-hours."]}}